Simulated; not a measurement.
{"formula": "Sc2Rh5B2P", "space_group": "P4/mbm", "property": "relaxed structure and formation energy", "method": {"name": "r²SCAN", "program": "dft", "known_error": "On alloys and other crystals with few anions or none in our tests, it missed measured formation enthalpies by 0.05 eV per atom and volumes by 1.5% on average. Its competing phases and elements may have used any of our builds. Put on one zero, their energies agreed within 0.13 meV per atom in nine of ten, but about one magnetic run in fifty ended in another state."}, "notes": ["A learned potential took the relaxation's first steps, and DFT finished it. No distortion of lower symmetry was looked for, except any that an order of spins or orbitals brings, so the crystal may be unstable against one.", "The hull is built from a list of measured and predicted phases of these elements, in the same method. Most of those were relaxed by a learned potential and then loosely by DFT, which in a few left the potential's cell as it was.", "In our tests the cohesive energies of 22 transition metals missed by 0.4 eV per atom on average, and a compound carries its elements' errors in proportion.", "The states at the Fermi level are averaged over about 0.1 eV.", "A label such as Rh1 counts that element's sites, in the structure's order.", "Our list of phases has no other structure of this formula, so none was compared."], "structure": {"cell": {"a": 9.032, "c": 3.16}, "sites": [["Sc", "4g", 0.1738, 0.6738, 0], ["Rh", "2c", 0, 0.5, 0.5], ["Rh", "8j", 0.0719, 0.2117, 0.5], ["B", "4g", 0.3756, 0.8756, 0], ["P", "2a", 0, 0, 0]], "relaxed_in": "r²SCAN", "before_relaxation": {"source": "a guess, made by putting other elements into another crystal's structure, and relaxing or resizing it with learned potentials", "space_group": "P4/mbm", "cell": {"a": 9.027, "c": 3.164}, "sites": [["Sc", "4g", 0.1733, 0.6733, 0], ["Rh", "2c", 0, 0.5, 0.5], ["Rh", "8j", 0.0719, 0.2118, 0.5], ["B", "4g", 0.375, 0.875, 0], ["P", "2a", 0, 0, 0]]}}, "values": {"formation_energy_eV_per_atom": -0.907, "energy_above_hull_meV_per_atom": 2, "cohesive_energy_eV_per_atom": 6.01, "band_gap_eV": 0.0, "states_at_fermi_level_per_eV_per_atom": 0.26, "unenhanced_sommerfeld_coefficient_mJ_per_K2_per_mol_of_atoms": 0.6, "density_g_per_cm3": 8.46, "volume_Å3_per_atom": 12.89, "magnetic_order": "none", "dimensions_of_bonding": 3, "is_polar": false, "nearest_neighbours_Å": {"Rh–B": 2.22, "Rh–P": 2.56, "Sc–B": 2.58}, "neighbours": {"Sc": "3 B (1 at 2.58 and 2 at 2.73 Å), 10 Rh (2 at 2.73, 4 at 2.81 and 4 at 2.91 Å) and 2 Sc at 3.16 Å", "Rh1": "4 B at 2.24 Å, 4 Rh at 2.68 Å and 4 Sc at 2.73 Å", "Rh2": "2 B at 2.22 Å (91° apart), 2 P at 2.56 Å, 4 Rh (1 at 2.68, 1 at 2.76 and 2 at 2.86 Å) and 4 Sc (2 at 2.81 and 2 at 2.91 Å)", "B": "6 Rh (4 at 2.22 and 2 at 2.24 Å) and 3 Sc (1 at 2.58 and 2 at 2.73 Å)", "P": "8 Rh at 2.56 Å [PRh₈ cube]"}, "lowest_mixture_of_other_formulas": [{"formula": "ScRh3B", "space_group": "Pm-3m", "share_of_atoms": 0.486, "formation_energy_eV_per_atom": -0.801, "structure_is_from": "the Materials Project"}, {"formula": "Sc3Rh7P4", "space_group": "C2/m", "share_of_atoms": 0.35, "formation_energy_eV_per_atom": -1.153, "structure_is_from": "Alexandria"}, {"formula": "Sc2RhB6", "space_group": "Pbam", "share_of_atoms": 0.125, "formation_energy_eV_per_atom": -0.787, "structure_is_from": "the Materials Project"}, {"formula": "RhB", "space_group": "P6_3/mmc", "share_of_atoms": 0.039, "formation_energy_eV_per_atom": -0.435, "structure_is_from": "the Materials Project"}], "energy_above_that_mixture_meV_per_atom": 2}, "notes_on_the_results": {"notes": ["The formation energy is relative to hcp Sc (ferromagnetic in r²SCAN, unlike the real metal; the moments lower that metal by about 40 meV per Sc atom), fcc Rh, α-rhombohedral B and black P (measured enthalpies usually start from red P or else from white P, which lies higher).", "The relaxed crystal is itself among the listed phases, one built by analogy with a form of Sc₂Rh₅SiB₂.", "No lower state came from starting with parallel spins.", "Its electrons could fill whole bands, but these overlap the next by at least 1.21 eV."]}, "run_times": {"relaxation_and_ground_state": ["The learned potential PET-MAD, first guess at the structure, which DFT may not use (20 atoms): 9 s on 4 vCPUs (Intel Xeon).", "r²SCAN single point, 4 runs (20 atoms): from 18 s (126 k-points, light settings) to 68 s (126 k-points, spin-polarised, light settings) on 4 vCPUs (Intel Xeon), summing to 2.7 min.", "r²SCAN single point (20 atoms, 352 k-points): 10 s on 16 vCPUs (Intel Xeon).", "r²SCAN relaxation, 2 runs (20 atoms): 7 s (144 k-points, 5 steps) and 16 s (352 k-points, 6 steps) on 16 vCPUs.", "r²SCAN single point with band energies (20 atoms, 162 k-points, bands at 109 k-points): 42 s on 16 vCPUs (Intel Xeon).", "Together these used 31 vCPU-minutes."]}}